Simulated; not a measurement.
{"formula": "ScTiRhPt", "space_group": "F-43m", "property": "orbital make-up of the electronic states", "method": {"name": "r²SCAN, with Löwdin's projections of the states", "program": "our DFT code", "known_error": "In our tests on 61 crystals, our DFT code and VASP agreed within 0.05 eV on a centre and 1 point on a share nine times in ten, but another choice of orbitals often changes a share by 10 to 60% of itself, and typically moves a centre by 0.1 eV, or by 0.3 for an early metal's d and 0.7 for a metal's p."}, "notes": ["Our DFT code projects the states on free atoms' orbitals, made orthogonal by Löwdin's method, and our own script averages over energy, so counts and shares are approximate.", "A shell's centre is the mean energy of the middle 80% of its filled states, over all its element's atoms, and its marks are the means around their 10% and 90% points. Its count includes its share of the bonds, so a formally empty shell has one too.", "Energies are from the Fermi level, and states are counted down to −12 eV, or −17 for Sc 3d and Ti 3d. A shell may have gaps between its marks, so its centre is a mean and needn't be a level. Weight in a distant band can pull a mark far out, and the centre too.", "Densities of states are of both spins, and are converged to about 5%, except beside narrow peaks and in dips. Those at the Fermi level are averaged over about 0.1 eV, so beside a steep edge they take in its tail.", "The rest of the states lies in shells that aren't named, such as most elements' outer s, or in no orbital, as between the atoms. Most metals' empty p shells aren't projected on, so their neighbours' counts and shares take in part of that weight.", "The d shell of Sc is wide enough to take in part of the neighbours' states, so its weight in the filled states and at the Fermi level can be too high.", "These states are calculated without spin–orbit coupling, which would split Pt 5d."], "values": {"filled_shells": {"Sc 3d": {"electrons_per_atom": 1.8, "centre_eV": -3.23, "lower_mark_eV": -5.3, "upper_mark_eV": -0.6}, "Ti 3d": {"electrons_per_atom": 2.8, "centre_eV": -2.57, "lower_mark_eV": -5.0, "upper_mark_eV": -0.2}, "Rh 4d": {"electrons_per_atom": 8.4, "centre_eV": -3.03, "lower_mark_eV": -4.8, "upper_mark_eV": -1.6}, "Pt 5d": {"electrons_per_atom": 8.9, "centre_eV": -4.35, "lower_mark_eV": -5.2, "upper_mark_eV": -2.3}}, "states_at_the_fermi_level_per_eV_per_atom": 0.95, "mean_states_per_eV_per_atom_in_ranges_from_the_fermi_level": {"−1.5 to 0 eV": 0.48, "−0.3 to 0 eV": 0.88, "0 to 0.3 eV": 1.1, "0 to 1.5 eV": 1.49}, "shares_at_the_fermi_level_percent": {"Ti 3d": 44, "Rh 4d": 17, "Sc 3d": 13, "Pt 5d": 12, "the rest": 14}, "states_at_the_fermi_level_per_eV_per_atom_of_its_element": {"Sc 3d": 0.5, "Ti 3d": 1.66, "Rh 4d": 0.65, "Pt 5d": 0.46}}, "structure": {"cell": {"a": 6.374}, "sites": [["Sc", "4a", 0, 0, 0], ["Ti", "4b", 0.5, 0.5, 0.5], ["Rh", "4c", 0.25, 0.25, 0.25], ["Pt", "4d", 0.75, 0.75, 0.75]], "relaxed_in": "r²SCAN", "starting_structure": "a calculated one from the Alexandria database"}, "ground_state": {"method": "r²SCAN", "program": "our DFT code", "energy_above_hull_meV_per_atom": 117, "magnetic_order": "none"}, "notes_on_the_results": {"notes": ["Within 1.5 eV of the Fermi level the density of states, per eV and atom and averaged over about 0.1 eV, is highest (2.17) at +1.00 eV. Within 1.5 eV of the Fermi level it is lowest (0.20) at −1.05 eV."]}, "run_times": {"this_property": ["Our DFT code, r²SCAN single point with density of states (4 atoms, 10×10×10 k-mesh, 18×18×18 k-mesh for the density of states): 14 s on 4 vCPUs (AMD EPYC)."]}}